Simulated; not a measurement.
{"formula": "Na2SnGe2O6(OH)2", "space_group": "P-1", "property": "orbital make-up of the electronic states", "method": {"name": "r²SCAN, with Löwdin's projections of the states", "program": "our DFT code", "known_error": "In our tests on 61 crystals, our DFT code and VASP agreed within 0.05 eV on a centre and 1 point on a share nine times in ten, but another choice of orbitals often changes a share by 10 to 60% of itself, and typically moves a centre by 0.1 eV, or by 0.3 for an early metal's d and 0.7 for a metal's p."}, "notes": ["Our DFT code projects the states on free atoms' orbitals, made orthogonal by Löwdin's method, and our own script averages over energy, so counts and shares are approximate.", "A shell's centre is the mean energy of the middle 80% of its filled states, over all its element's atoms, and its marks are the means around their 10% and 90% points. Its count includes its share of the bonds, so a formally empty shell has one too.", "What a shell has below the lowest energy that is counted, as in the 2s bands of N, O and F, is left out, so its count can be short.", "Energies are from the valence-band top, and states are counted down to −12 eV, or −17 for Sn 5s and Ge 4s. A shell may have gaps between its marks, so its centre is a mean and needn't be a level. Weight in a distant band can pull a mark far out, and the centre too.", "The shares of the highest filled and the lowest empty state are means over any states that are degenerate with them. Those within 0.3 eV can differ, since a flatter band nearby can outweigh that state.", "These states are calculated without spin–orbit coupling, which would split Sn 5p.", "The remaining notes are on the crystal's structure and ground state.", "The gap in r²SCAN is typically 20 to 30% too narrow, by our tests."], "caution": "Some of these results are doubtful; see the notes after them.", "values": {"filled_shells": {"Sn 5s": {"electrons_per_atom": 0.6, "centre_eV": -6.32, "lower_mark_eV": -7.7, "upper_mark_eV": -3.7}, "Sn 5p": {"electrons_per_atom": 0.9, "centre_eV": -3.76, "lower_mark_eV": -5.5, "upper_mark_eV": -1.7}, "Ge 4s": {"electrons_per_atom": 0.6, "centre_eV": -7.18, "lower_mark_eV": -9.6, "upper_mark_eV": -4.6}, "Ge 4p": {"electrons_per_atom": 1.0, "centre_eV": -3.88, "lower_mark_eV": -5.9, "upper_mark_eV": -1.9}, "O 2p": {"electrons_per_atom": 5.1, "centre_eV": -2.08, "lower_mark_eV": -5.5, "upper_mark_eV": -0.4}, "H 1s": {"electrons_per_atom": 0.3, "centre_eV": -4.82, "lower_mark_eV": -5.8, "upper_mark_eV": -2.9}}, "shares_within_0.3_eV_of_the_valence_band_top_percent": {"O 2p": 98, "the rest": 1}, "shares_within_0.3_eV_of_the_conduction_band_bottom_percent": {"Ge 4s": 20, "O 2p": 16, "Sn 5s": 12, "H 1s": 2, "Ge 4p": 1, "the rest": 50}, "shares_of_the_highest_filled_state_percent": {"O 2p": 98, "the rest": 1}, "shares_of_the_lowest_empty_state_percent": {"Ge 4s": 19, "O 2p": 13, "Sn 5s": 12, "H 1s": 2, "the rest": 54}}, "structure": {"cell": {"a": 5.537, "b": 5.867, "c": 11.365, "alpha": 88, "beta": 79.7, "gamma": 75.77}, "sites": [["Na", "2i", -0.009, 0.8244, 0.6504], ["Na", "2i", 0.2617, 0.4203, 0.062], ["Sn", "1a", 0, 0, 0], ["Sn", "1f", 0.5, 0, 0.5], ["Ge", "2i", 0.1783, 0.2837, 0.7497], ["Ge", "2i", 0.3261, 0.5604, 0.3748], ["O", "2i", 0.1322, 0.5582, 0.2662], ["O", "2i", 0.1644, 0.0637, 0.1406], ["O", "2i", 0.1576, 0.2526, 0.903], ["O", "2i", 0.2467, 0.8323, 0.4466], ["O", "2i", 0.2802, 0.3219, 0.4627], ["O", "2i", 0.2945, 0.0249, 0.6687], ["O", "2i", 0.3135, 0.7388, 0.938], ["O", "2i", 0.3595, 0.496, 0.7079], ["H", "2i", 0.3414, 0.982, 0.1256], ["H", "2i", 0.3131, 0.7011, 0.8557]], "relaxed_in": "r²SCAN", "starting_structure": "a calculated one from the Materials Project"}, "ground_state": {"method": "r²SCAN", "program": "our DFT code", "energy_above_hull_meV_per_atom": 0, "magnetic_order": "none"}, "notes_on_the_results": {"notes": ["The rest of the states lies in shells that aren't named, such as most elements' outer s, or in no orbital, as between the atoms. At the conduction-band bottom it is so large that the named shells are a poor description. Most metals' empty p shells aren't projected on, so their neighbours' counts and shares take in part of that weight."]}, "run_times": {"this_property": ["Our DFT code, r²SCAN single point with density of states (30 atoms, 75 k-points, 550-point k-mesh for the density of states): 72 s on 16 vCPUs (AMD EPYC)."]}}